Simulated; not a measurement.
{"formula": "Cs3NiF7", "space_group": "P4/mbm", "property": "dielectric response", "method": {"name": "r²SCAN+U (U = 2.4 eV on Ni) perturbation theory, at 0 K", "program": "dft", "known_error": "In our tests against measurements, in r²SCAN without a U, electronic permittivities under 5, in transition metals' compounds, were typically 10% off (4 crystals), and static ones under 20 were 4% off (85, mostly measured at room temperature)."}, "notes": ["In our tests on crystals that have gaps under 1.5 eV and no Pb or Bi, the electronic permittivity was up to 40% off.", "The indices and the reflectance, at normal incidence, hold well below the gap and above the vibrations, and the polarisability is by Clausius and Mossotti's relation. A single permittivity is a mean over directions, and the single index and the reflectance follow from the mean electronic permittivity. The principal indices are listed lowest first, and the birefringence is their spread.", "Tensors have x along a and y in the plane of a and b, and a Born tensor is that of the atom at its site's listed position, with a row for each direction of the field. An element's sites are numbered in the structure's order.", "The listed frequencies are harmonic, at Γ and transverse, with each degenerate set given once. Stability away from Γ wasn't calculated.", "The remaining notes are on the crystal's structure and ground state.", "In a compound of low-spin Fe, Co or Ni without moments, the gap in r²SCAN+U can be too wide as well as too narrow."], "structure": {"cell": {"a": 8.281, "c": 6.197}, "sites": [["Cs", "2a", 0, 0, 0], ["Cs", "4h", 0.1915, 0.6915, 0.5], ["Ni", "2d", 0, 0.5, 0], ["F", "2b", 0, 0, 0.5], ["F", "4g", 0.1519, 0.6519, 0], ["F", "8k", 0.3927, 0.8927, 0.2039]], "relaxed_in": "r²SCAN+U (U = 2.4 eV on Ni)", "starting_structure": "a measured one from the Crystallography Open Database"}, "values": {"static_permittivity": 7.27, "electronic_permittivity": 2.53, "ionic_permittivity": 4.74, "refractive_index": 1.59, "principal_refractive_indices": [1.586, 1.586, 1.603], "birefringence": 0.017, "reflectance_below_the_gap": 0.052, "electronic_polarisability_Å3_per_formula_unit": 17.1, "static_permittivity_tensor": [[7.08, 0, 0], [0, 7.08, 0], [0, 0, 7.66]], "electronic_permittivity_tensor": [[2.51, 0, 0], [0, 2.51, 0], [0, 0, 2.57]], "born_charges_e": [{"site": "Cs1", "mean": 1.34, "tensor": [[1.37, 0.03, 0], [-0.03, 1.37, 0], [0, 0, 1.3]]}, {"site": "Cs2", "mean": 1.38, "tensor": [[1.33, 0.01, 0], [0.01, 1.33, 0], [0, 0, 1.48]]}, {"site": "Ni", "mean": 2.41, "tensor": [[2.34, 0.07, 0], [0.07, 2.34, 0], [0, 0, 2.56]]}, {"site": "F1", "mean": -1.31, "tensor": [[-1.33, 0.05, 0], [-0.05, -1.33, 0], [0, 0, -1.28]]}, {"site": "F2", "mean": -0.84, "tensor": [[-0.97, -0.45, 0], [-0.45, -0.97, 0], [0, 0, -0.57]]}, {"site": "F3", "mean": -0.88, "tensor": [[-0.77, -0.24, 0.38], [-0.24, -0.77, 0.38], [0.39, 0.39, -1.1]]}], "infrared_active_frequencies_cm-1": [43, 53, 56, 63, 84, 91, 94, 108, 132, 172, 252, 258, 342, 346, 351, 633, 635, 655], "permittivity_that_each_adds": [0.56, 0.18, 0.32, 0.2, 0.12, 0.93, 0.53, 0.77, 0.89, 0.04, 0.0, 0.0, 0.0, 0.0, 0.0, 0.08, 0.13, 0.0], "other_optical_frequencies_cm-1": [48, 50, 55, 66, 67, 76, 83, 86, 88, 90, 92, 95, 98, 247, 247, 257, 294, 295, 295, 295, 302, 351, 520, 521, 524, 571, 572, 635], "highest_polar_longitudinal_frequency_cm-1": 662}, "ground_state": {"method": "r²SCAN+U", "program": "dft", "energy_above_hull_meV_per_atom": 0, "magnetic_order": "none"}, "notes_on_the_results": {"notes": ["The least direct gap is only 1.30 eV in r²SCAN+U, whose gaps are usually too narrow, so the electronic permittivity and the figures that grow with it may be too large. In our tests r²SCAN's ε∞ was 7% above measurement in GaAs, but 29% in Cu₂O, whose band edge has d states.", "Of the 4.74 that the ions add to the mean permittivity, 0.93 comes from the vibration at 91 cm⁻¹ (kinetic energy 41% F, 39% Cs and 21% Ni), 0.89 from that at 132 cm⁻¹ (93% F) and 0.77 from that at 108 cm⁻¹ (46% Cs, 38% F and 16% Ni). The lowest vibration that adds 0.1 or more is at 43 cm⁻¹ (81% Cs and 13% F), and adds 0.56. The polar vibrations' mean frequency, weighted by what each adds and taken over inverse squares, is 75 cm⁻¹.", "The lowest optical vibration's kinetic energy is 81% Cs and 13% F, and the highest one's 53% F and 47% Ni.", "The structure's symmetry forbids piezoelectricity."]}, "run_times": {"this_property": ["r²SCAN+U DFPT Γ-point phonons, permittivity and Born charges with their ground state (22 atoms, 54 k-points, further k-points of its own for the field's response): 2.5 min on 16 vCPUs (Intel Xeon)."]}}